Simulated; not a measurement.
{"defect": "a dangling bond on Si, backed by two Si and one O", "passivant": "NH₂", "place": "0.6 Å into the Si from interface 2, the lower (001) face of Si under HfO₂", "stack": "HfO₂ on Si(001)", "series": ["one dangling bond's passivants (at H122, a dangling bond on Si, backed by two Si and one O) in a stack of HfO₂ on Si(001), by the passivant", "NH₂ on the dangling bonds in a stack of HfO₂ on Si(001)"], "model": "The clean cell has 237 atoms and is 10.9 × 10.9 Å in the plane. It repeats 17 Å of Si and 14 Å of amorphous HfO₂, with no vacuum. The cell is a periodic stack of 17 Å of Si(001), at its own r²SCAN lattice in the plane, and 14 Å of amorphous HfO₂, of about 10.0 g/cm³. The channel's two faces have 24 Si–O and 4 Si–H bonds, and 2 Si–Si between their own atoms. The film has just enough oxygen to close every shell. The learned potentials NEP89 and PET-MAD melted the film and cooled it over about 160 ps, with restraints that kept the faces' chosen bonds, the layers and a small dipole, and kept it from crystallising. It was chosen from several such quenches for a clean gap and a weak field in the channel, in r²SCAN. r²SCAN made and undid 24 defects in it, to let it settle, and relaxed its atoms and its period. A real interface has many local structures, and this is only one model.", "method": "Plane-wave PAW DFT in our DFT code, with waves that fade out about a cutoff of 510 eV and end at 561, the one k-point (¼, ¼, ¼) and 0.01 eV of Gaussian smearing. The meta-GGA r²SCAN and the screened hybrid HSE06 each relaxed all the atoms, at a fixed lattice. The learned potential PET-MAD, which knows no charge, relaxed 11 starts of the bare defect and 64 with the passivant, and proposed their forms. Rough neutral single points, and then the relaxed states' orbitals, suggested which charges could be stable with the Fermi level between about -1.6 and 2.7 eV on HSE06's scale below. No charge past ±4 was tried, nor past ±2 in a cell that differs from the clean one only by an O atom or an added H. r²SCAN relaxed the likeliest forms, and any that were built by rule, with the charge +1, 0 or −1 when bare and 0 with the passivant. In each charge that the passivated one held, it also relaxed any new form among the lowest two that another learned potential found from those forms and 32 or more distortions. For the passivated defect that search had two rounds, whose starts and forms are counted together, repeats included. The second had more and other distortions, and handed up to twice as many forms to r²SCAN. HSE06 relaxed the lowest of them, and further starts. Each charge's lowest state was then solved again with a free spin and a search for lower electronic states. A charge counts only if it stays at the defect, and its periodic images are removed by this study's own solution of Komsa and Pasquarello's model for layered dielectrics. The single points are only of the charges that HSE06 holds. So small a cell can't show a shallow level. A layer's band edges are calculated apart, in the same functional on a k-mesh, and lined up by the potential at its inner atoms. They are the bulk material's, and lack a thin layer's confinement, though a monolayer's are those of the lone sheet. A crystal's have r²SCAN's shift from spin–orbit coupling, which nothing else has, and a glass's lie in the tails of its bands. No energy has vibrations or temperature.", "known_errors": "Against 10 measured activation energies of H₂'s reaction with dangling bonds and of the H's loss, with zero-point terms, HSE06 was 0.35 eV off on average (16% of their size). That missed our marks, but beat predicting no change between like cases. The others' mean misses were: HISS 0.36 eV (17%), r²SCAN 0.39 eV (18%). At the Si and Ge of a channel, its barriers counted from H₂ in the gas were on average 0.33 eV too low (21%), and its energies to free an H atom 0.48 eV too high (18%). Some of the measured barriers count from H₂ dissolved in the oxide, which could move that first error by 0.1 eV (6%) either way. Those are all in Si, SiGe, SiC or SiO₂, and no other material's, passivant's or step's energy was checked. r²SCAN's anharmonic X–H stretches were on average 2.6% from 12 measured ones, some of them on free surfaces. That failed our check, as it did no better between like cases than predicting no change. Against 10 measured levels of dangling bonds at Si and SiC under SiO₂, HSE06 was 0.58 eV off on average (28% of the gap). That failed our check, as it did no better between like cases than predicting no change. On Si its +1/0 levels were on average 0.31 eV too low (28%), and its 0/−1 levels 0.13 eV too high (12%). On SiC those of a C adatom over a second-layer C, which may not be the measured centre, were 2.01 eV too high (62%). Against 46 measured levels of main-group defects in bulk crystals, placed in the middle of such stacks' channels, HSE06 gave a value for 43, and was 0.13 eV off on average (7% of the gap). That missed our marks, but beat predicting no change between like cases. Against 24 measured levels of transition metals placed likewise, HSE06 was 0.18 eV off on average (13% of the gap). That passed our check. Against 9 measured levels in insulators, which are less surely assigned, HSE06 gave a value for 7, and was 0.54 eV off on average (8% of the insulator's calculated gap), mostly too low. That missed our marks, but beat predicting no change between like cases. Against 36 measured valence offsets at insulators, HSE06 was 0.73 eV off on average (36% of their size), mostly too low. That missed our marks, but beat predicting no change between like cases. HSE06's isotropic hyperfine couplings were a median of 22% from 9 measured ones. That missed our marks, but beat predicting no change between like cases. This stack's HSE06 barrier for holes from Si into amorphous HfO₂, as a mean over its interfaces, is 0.20 eV (8%) under the median of 6 laboratories' measurements, which span 0.6 eV. This stack's HSE06 barrier for electrons from the valence edge of Si into amorphous HfO₂, as a mean over its interfaces, is 0.07 eV (2%) under one laboratory's measurement. A 4×4 k-mesh moved r²SCAN's formation energies of seven defects by up to 0.03 eV (about 1%) in a stack on Si that is 12 Å wide, and a Si vacancy's by 0.18 eV (about 5%) in one of 11 Å. The search for forms had one round unless the method says two, and it can miss a lower one, above all in a glass. After one round, a harder search put some charge over 0.1 eV lower in r²SCAN in 18 of 70 random defects, by 0.55 eV on average (19% of those formation energies) and up to 1.3. After two, a third round did so in 8 of 50 others, by 0.47 eV on average (23% of those formation energies) and up to 1.0. A state with fewer than two unpaired electrons had our DFT code's light search for lower electronic states, and its standard one lowered none of 180 such states. In 139 defects, VASP's r²SCAN levels on the same structures differed by 0.02 eV on average (0.8% of the first layer's HSE06 gap). In 73 cases drawn at random, a wider search from another seed found a passivated form over 0.1 eV lower in r²SCAN for 21, by up to 3.44 eV (74% of its binding energy). In 69 cases, VASP's r²SCAN binding energy on the same structures differed by 0.03 eV on average (0.5%).", "notes": ["The stack was built round an H atom at this site, so a larger passivant may have less room than one that was there as the insulator grew.", "In each charge the search preferred forms in which the passivant stays as a cap on that atom. One with other bonds can be lower.", "In HSE06 the passivant isn't only a cap, as it also bonds to other atoms: in charge 0, Hf179. Such a charge's energies aren't those of one bond.", "With the passivant: No other charge was run, as no form had an orbital at the defect that could take one in that range. This cell can't show a shallow level.", "With the passivant: The defect may have further levels in its own layer's wider gap, since a charge whose orbital lies in the bands of Si can't be kept on it here.", "With the passivant: In charge 0 it lies 0.5 Å into the amorphous HfO₂ from interface 2, the lower (001) face of Si under HfO₂."], "conventions": "Edges, levels and orbitals count from each functional's own valence edge of Si, where that layer comes nearest to the bare defect. A built-in field makes that edge vary with depth, which moves any energy that changes the charge. A binding energy is what it takes to remove the passivant, and a reaction energy is negative where passivation gives energy off. An energy at an edge or at mid-gap has the Fermi level there in Si, and each defect in its lowest held charge. Atoms keep their numbers in the clean stack, added ones follow those, and z runs across the layers. Each near atom is at its periodic image nearest the defect, so a bond may cross the cell's edge. An IAO charge is an atom's charge in our DFT code's intrinsic atomic orbitals.", "band_edges_eV": {"HSE06": {"Si": {"valence": 0.0, "conduction": 1.13}, "amorphous HfO₂": {"valence": -2.86, "conduction": 2.69}}, "HISS": {"Si": {"valence": 0.0, "conduction": 1.41}, "amorphous HfO₂": {"valence": -3.22, "conduction": 3.13}}, "TASK": {"Si": {"valence": 0.0, "conduction": 1.0}, "amorphous HfO₂": {"valence": -2.6, "conduction": 2.71}}, "r²SCAN": {"Si": {"valence": 0.0, "conduction": 0.76}, "amorphous HfO₂": {"valence": -2.34, "conduction": 2.11}}, "G₀W₀ from HSE06, in the bulk crystal, on HSE06's scale, with no like correction to the defect's levels": {"known_error": "G₀W₀'s edges aren't shown to be better than the hybrids'. It has no vertex terms or vibrations, its gap of Si is 1.41 eV, or 26% over the 1.12 measured at room temperature, and a start from r²SCAN made seven crystals' gaps 6 to 15% narrower.", "Si": {"valence": -0.55, "conduction": 0.86}}}, "binding_energy_eV": {"against a free NH₂ radical": {"with both in charge 0": {"HSE06": 4.19, "HISS": 4.31, "r²SCAN": 4.27}, "at the valence edge": {"HSE06": 3.87, "HISS": 3.85, "r²SCAN": 4.27}, "at mid-gap": {"HSE06": 4.19, "HISS": 4.31, "r²SCAN": 4.27}, "at the conduction edge": {"HSE06": 4.07, "HISS": 4.24, "r²SCAN": 4.26}}}, "reaction_energy_at_mid-gap_eV": {"exchanging atoms with N₂ molecules and H₂ molecules": {"HSE06": -2.71, "HISS": -2.96, "r²SCAN": -2.79}, "from NH₃, giving off 1/2 H₂": {"HSE06": -1.6, "HISS": -1.74, "r²SCAN": -1.8}}, "effect on the gap of Si": {"bare, it has a deep level in the gap; with the passivant, it is neutral across the gap": ["HSE06", "HISS", "r²SCAN"]}, "lowest_held_charges_as_the_Fermi_level_rises_through_that_gap": {"bare": {"HSE06": ["+1", "0", "−1"], "HISS": ["+1", "0", "−1"], "TASK": ["0", "−1"], "r²SCAN": ["+1", "0", "−1"]}, "passivated": {"HSE06": ["0"], "HISS": ["0"], "r²SCAN": ["0"]}}, "charge_transition_levels_eV": {"bare": {"+1/0": {"HSE06": 0.32, "HISS": 0.46, "TASK": -0.09, "r²SCAN": 0.01}, "0/−1": {"HSE06": 1.0, "HISS": 1.34, "TASK": 0.87, "r²SCAN": 0.75}}, "passivated": "No deep level was found."}, "agreement_of_the_functionals": {"spread_of_the_binding_energy_at_mid-gap": "0.12 eV, or 3% of HSE06's binding energy", "all_give_the_reaction_with_the_elements_one_sign": true, "all_give_one_effect_on_the_gap": true}, "bare_at_mid-gap_in_HSE06": [{"charge": "0", "net_spin_moment_mu_B": 1, "atoms": [{"atom": "Si4", "bonds_angstrom": {"O117": 1.636, "Si11": 2.323, "Si12": 2.33}, "bond_angles_degrees": [101.0, 104.2, 115.9], "iao_charge": 0.52, "iao_charge_in_the_clean_stack": 0.69}], "largest_move_of_a_host_atom_angstrom": {"within 5 Å": 0.06, "beyond": 0.01}, "hirshfeld_spins": {"Si4": 0.55}, "hyperfine_couplings_MHz": [{"atom": "Si4", "isotope": "Si-29", "isotropic": -408.9, "principal_values": [-537.4, -345.9, -343.3]}, {"atom": "Si12", "isotope": "Si-29", "isotropic": -38.5, "principal_values": [-53.7, -31.8, -29.9]}, {"atom": "Si11", "isotope": "Si-29", "isotropic": -38.4, "principal_values": [-53.7, -31.7, -29.9]}, {"atom": "O117", "isotope": "O-17", "isotropic": -21.1, "principal_values": [-36.6, -13.8, -13.1]}], "localised_orbitals": [{"eV": -0.18, "spin": "up", "filling": 1.0, "share_on_the_near_atoms": 0.75, "largest_shares": {"Si4": 0.38, "Si11": 0.08, "Si12": 0.07}}, {"eV": 1.48, "spin": "down", "filling": 0.0, "share_on_the_near_atoms": 0.54, "largest_shares": {"Si4": 0.26, "Si12": 0.06, "Si11": 0.05}}], "included_correction_for_periodic_images_eV": 0.0}], "passivated_in_HSE06": [{"charge": "0", "net_spin_moment_mu_B": 0, "atoms": [{"atom": "N238", "bonds_angstrom": {"H240": 1.014, "H239": 1.024, "Si4": 1.753, "Hf179": 2.782}, "bond_angles_degrees": [84.4, 102.5, 106.1, 110.6, 112.0, 135.5], "iao_charge": -0.9}, {"atom": "H239", "bonds_angstrom": {"N238": 1.024}, "iao_charge": 0.3}, {"atom": "H240", "bonds_angstrom": {"N238": 1.014}, "iao_charge": 0.3}, {"atom": "Si4", "bonds_angstrom": {"O117": 1.633, "N238": 1.753, "Si11": 2.331, "Si12": 2.342}, "bond_angles_degrees": [101.6, 104.8, 110.6, 111.4, 113.2, 114.4], "iao_charge": 0.97, "iao_charge_in_the_clean_stack": 0.69}, {"atom": "O123", "bonds_angstrom": {"Si5": 1.638, "Hf169": 2.07}, "bond_angles_degrees": [136.6], "iao_charge": -0.87, "iao_charge_in_the_clean_stack": -0.88}, {"atom": "Hf211", "bonds_angstrom": {"O184": 1.989, "O181": 2.009, "O175": 2.043, "O131": 2.052, "O202": 2.07}, "iao_charge": 1.55, "iao_charge_in_the_clean_stack": 1.56}], "new_bonds_angstrom": {"Si4–N238": 1.75, "Hf179–N238": 2.78, "N238–H239": 1.02, "N238–H240": 1.01}, "broken_bonds_angstrom": {"O123–Hf211": 2.94}, "largest_move_of_a_host_atom_angstrom": {"within 5 Å": 0.31, "beyond": 0.13}, "included_correction_for_periodic_images_eV": 0.0, "near_atoms_angstrom": {"N238": [-0.1, -0.11, -0.32], "H239": [0.67, 0.46, -0.66], "H240": [0.31, -1.01, -0.07], "Si4": [-0.88, 0.66, 1.05], "O117": [-1.95, 1.78, 0.54], "O181": [1.47, 1.61, -1.88], "O202": [-1.35, 1.43, -2.34], "Si12": [0.62, 1.96, 2.28], "Hf179": [-0.69, -0.45, -3.01], "O197": [0.66, -1.85, -2.55], "Si11": [-2.15, -0.82, 2.33], "O125": [2.4, -2.21, -0.42], "O134": [-1.84, -1.78, -2.07], "Si7": [2.53, -2.62, 1.14], "O116": [3.21, 2.04, 0.43], "Hf211": [0.1, 2.89, -2.6], "Si5": [2.14, 3.21, 0.93], "O118": [-2.12, -3.43, 0.7], "Hf143": [-0.54, -3.5, -2.07], "Si10": [0.67, -3.49, 2.33], "Hf153": [3.44, 1.47, -2.05], "Si1": [-3.14, 2.89, 0.79], "O204": [3.06, -0.29, -3.07], "O123": [1.7, 4.03, -0.42], "O175": [-1.56, 4.07, -2.72], "O184": [0.08, 2.45, -4.54], "O131": [1.51, 4.18, -3.32], "Hf169": [2.66, 5.01, -1.97]}}], "hydrogen's_vibrations_in_r²SCAN": {"charge": "0", "stretches_with_only_that_bond's_atoms_moving_per_cm": [{"bond": "N238–H240", "length_angstrom": 1.016, "with_H": {"harmonic": 3502, "anharmonic_fundamental": 3354}, "with_D": {"harmonic": 2559, "anharmonic_fundamental": 2479}}]}, "higher_forms_with_the_passivant": {"charge 0": {"HSE06": [{"eV_higher": 0.09, "net_spin_moment_mu_B": 0, "new_bonds_angstrom": {"Si4–N238": 1.7, "N238–H239": 1.01, "N238–H240": 1.01}}], "r²SCAN": [{"eV_higher": 0.09, "net_spin_moment_mu_B": 0, "new_bonds_angstrom": {"Si4–N238": 1.7, "N238–H239": 1.01, "N238–H240": 1.01}}]}}, "run_times": ["r²SCAN relaxation in our DFT code, 7 runs (236 to 237 atoms): 120 to 297 s each on 16 vCPUs (AMD EPYC).", "search of the defect's forms with the learned potential PET-MAD, 3 runs (236 to 239 atoms): 156 to 440 s each on 16 vCPUs (AMD EPYC, Intel Xeon).", "r²SCAN single point with a search for lower states in our DFT code, 4 runs (236 to 237 atoms): 227 to 623 s each on 16 vCPUs (AMD EPYC).", "r²SCAN rough single points on the proposed forms in our DFT code, 3 runs (236 to 239 atoms): 83 to 285 s each on 16 vCPUs (AMD EPYC, Intel Xeon).", "HSE06 relaxation in our DFT code (237 atoms): 712 s on 16 vCPUs (AMD EPYC).", "HSE06 single point with a search for lower states in our DFT code, 4 runs (236 to 237 atoms): 1,135 to 1,194 s each on 32 vCPUs (AMD EPYC).", "HSE06 relaxation in our DFT code, 3 runs (236 atoms): 22 to 42 s each on one H200.", "HISS single point with a search for lower states in our DFT code, 2 runs (236 atoms): 89 to 90 s each on one H200.", "HISS single point with a search for lower states in our DFT code (237 atoms): 1,365 s on 32 vCPUs (AMD EPYC).", "HISS single point with a search for lower states in our DFT code, 2 runs (236 to 239 atoms): 80 to 85 s each on one H100.", "TASK single point with a search for lower states in our DFT code, 4 runs (236 to 237 atoms): 240 to 527 s each on 16 vCPUs (AMD EPYC).", "r²SCAN relaxation in our DFT code, 8 runs (239 atoms): 16 to 23 s each on one H100.", "relaxations with a learned potential, and not DFT, 2 runs (239 atoms): 7 to 15 s each on one shared H100.", "r²SCAN single point with a search for lower states in our DFT code (239 atoms): 17 s on one H100.", "HSE06 relaxation in our DFT code, 2 runs (239 atoms): 23 to 27 s each on one H100.", "HSE06 single point with a search for lower states in our DFT code (239 atoms): 62 s on one H100.", "r²SCAN displacements of hydrogen in our DFT code (239 atoms): 566 s on 16 vCPUs (AMD EPYC 9755)."]}